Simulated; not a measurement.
{"formula": "ScTiPd4Al2", "space_group": "P4/mmm", "property": "electric field gradients and quadrupole couplings", "method": {"name": "r²SCAN", "program": "our DFT code", "known_error": "In our tests on 74 crystals, 83 quadrupole couplings of various elements lay typically 10% from the measured ones, and within 25% four times in five, though small ones can be far off."}, "notes": ["The gradients are for atoms at rest. Vzz is the tensor's principal value of largest size. A coupling is the size of eQVzz/h, for the isotope's tabulated quadrupole moment Q (Stone, IAEA, INDC(NDS)-0833, 2021). A site's number counts its element's sites in the structure's order.", "The gradient at Pd is what is left of large parts that cancel. In our repeats of gradients over 0.3 × 10²¹ V/m² that passed our other checks, our DFT code's and VASP's sizes differed by over a quarter at 3 of 36 sites of Pd and 12 of 55 of Pt."], "caution": "Some of these results are doubtful; see the notes after them.", "structure": {"cell": {"a": 4.437, "c": 6.282}, "sites": [["Sc", "1a", 0, 0, 0], ["Ti", "1d", 0.5, 0.5, 0.5], ["Pd", "4i", 0, 0.5, 0.2626], ["Al", "1b", 0, 0, 0.5], ["Al", "1c", 0.5, 0.5, 0]], "relaxed_in": "r²SCAN", "starting_structure": "a guess, made by putting other elements into another crystal's structure, and relaxing or resizing it with learned potentials"}, "values": {"sites": {"Sc": {"Vzz_1e21_V_per_m2": -0.16, "asymmetry": 0.0, "isotope": "45Sc", "quadrupole_coupling_size_MHz": 0.838, "highest_NQR_line_MHz": 0.18}, "Ti": {"Vzz_1e21_V_per_m2": 0.42, "asymmetry": 0.0, "isotope": "49Ti", "quadrupole_coupling_size_MHz": 2.51, "highest_NQR_line_MHz": 0.538}, "Pd": {"Vzz_1e21_V_per_m2": 1.45, "asymmetry": 0.06, "isotope": "105Pd", "quadrupole_coupling_size_MHz": 23.1, "highest_NQR_line_MHz": 6.91}, "Al1": {"Vzz_1e21_V_per_m2": 0.15, "asymmetry": 0.0, "Vzz_axis": "along c", "isotope": "27Al", "quadrupole_coupling_size_MHz": 0.536, "highest_NQR_line_MHz": 0.161}, "Al2": {"Vzz_1e21_V_per_m2": -0.36, "asymmetry": 0.0, "Vzz_axis": "along c", "isotope": "27Al", "quadrupole_coupling_size_MHz": 1.27, "highest_NQR_line_MHz": 0.382}}}, "ground_state": {"method": "r²SCAN", "program": "our DFT code", "energy_above_hull_meV_per_atom": 0, "magnetic_order": "none"}, "notes_on_the_results": {"notes": ["By Löwdin's projections, Al1's p orbital along the axis of Vzz holds 0.84 electrons, and the two across it 0.86 each on average; Al2's p orbital along the axis of Vzz holds 0.90 electrons, and the two across it 0.87 each on average. These counts move charge from anions to cations, so they compare only between sites with like neighbours, and to about 0.03 electron. In our tests an imbalance of under 0.2 electron followed the gradient poorly.", "At Sc, Ti and Pd, a coarser mesh of k-points may change the gradient by up to a quarter, or by 0.04 × 10²¹ V/m² where it is small."]}, "run_times": {"this_property": ["Our DFT code, r²SCAN single point with electric field gradients (8 atoms, 3,042 k-points): 13 s on 16 vCPUs (AMD EPYC).", "Our DFT code, r²SCAN single point with electric field gradients (8 atoms, 1,372 k-points): 22 s on 4 vCPUs (AMD EPYC).", "Our DFT code, r²SCAN single point (8 atoms, 720 k-points): 19 s on 4 vCPUs (AMD EPYC).", "Together these used 6.2 vCPU-minutes."]}}